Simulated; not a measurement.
{"formula": "Sc3IrGa2", "space_group": "P4/mmm", "property": "electric field gradients and quadrupole couplings", "method": {"name": "r²SCAN", "program": "dft", "known_error": "These runs use's own PAW data, which differ from the ground state's."}, "notes": ["The gradients are for atoms at rest. Vzz is the tensor's principal value of largest size. A coupling is the size of eQVzz/h, for the isotope's tabulated quadrupole moment Q (Stone, IAEA, INDC(NDS)-0833, 2021). A site's number counts its element's sites in the structure's order.", "Spin–orbit coupling is left out, which can move the gradients at and beside Ir. In our tests it moved some heavy elements' by next to nothing, and Bi's in Bi₂Se₃ by over half."], "caution": "Some of these results are doubtful; see the notes after them.", "structure": {"cell": {"a": 3.308, "c": 9.836}, "sites": [["Sc", "1a", 0, 0, 0], ["Sc", "2g", 0, 0, 0.3438], ["Ir", "1d", 0.5, 0.5, 0.5], ["Ga", "2h", 0.5, 0.5, 0.172]], "relaxed_in": "r²SCAN", "starting_structure": "a calculated one from the Alexandria database"}, "values": {"sites": {"Sc1": {"Vzz_1e21_V_per_m2": 0.09, "asymmetry": 0.0, "isotope": "45Sc", "quadrupole_coupling_size_MHz": 0.475, "highest_NQR_line_MHz": 0.102}, "Sc2": {"Vzz_1e21_V_per_m2": 0.47, "asymmetry": 0.0, "isotope": "45Sc", "quadrupole_coupling_size_MHz": 2.51, "highest_NQR_line_MHz": 0.538}, "Ir": {"Vzz_1e21_V_per_m2": -5.08, "asymmetry": 0.0, "Vzz_axis": "along c", "isotope": "191Ir", "quadrupole_coupling_size_MHz": 100, "highest_NQR_line_MHz": 50.1}, "Ga": {"Vzz_1e21_V_per_m2": 0.39, "asymmetry": 0.0, "isotope": "69Ga", "quadrupole_coupling_size_MHz": 1.63, "highest_NQR_line_MHz": 0.814}}}, "ground_state": {"method": "r²SCAN", "program": "dft", "energy_above_hull_meV_per_atom": 22, "magnetic_order": "none"}, "notes_on_the_results": {"notes": ["At Ir, a coarser mesh of k-points changes the gradient by 5%.", "By Löwdin's projections in the DFT code, Ir's d orbitals hold 8.09 electrons, and dxy + dx²−y² − (dxz + dyz)/2 − dz² is +0.01, with z along the axis of Vzz. These counts move charge from anions to cations, so they compare only between sites with like neighbours, and to about 0.03 electron. A positive imbalance makes Vzz more positive, but uneven p orbitals, which aren't counted, often outweigh it.", "The gradient at Ir is less sure than the known error says.", "At Sc1, Sc2 and Ga, a coarser mesh of k-points may change the gradient by up to a quarter, or by 0.04 × 10²¹ V/m² where it is small."]}, "run_times": {"this_property": ["r²SCAN single point with electric field gradients (6 atoms, 3,888 k-points): 96 s on 4 vCPUs (Intel Xeon).", "r²SCAN single point with electric field gradients on a coarser k-mesh as a check (6 atoms, 1,800 k-points): 17 s on 4 vCPUs (Intel Xeon).", "r²SCAN single point (6 atoms, 864 k-points): 16 s on 4 vCPUs (AMD EPYC).", "Together these used 8.6 vCPU-minutes."]}}